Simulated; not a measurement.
{"formula": "PrIrP", "space_group": "I4_1md", "property": "optical response and colour of a metal", "method": {"name": "r²SCAN", "program": "our DFT code", "known_error": "In our tests on 21 metals, its reflectance near 633 nm missed the measured one by 4 percentage points in the median, but by 19 to 28 in copper, TiN and AuAl₂, and in an earlier test by 38 in VN."}, "notes": ["The spectrum is that of independent particles, without local fields or spin–orbit coupling. The free electrons' damping isn't calculated, but taken as 0.1 eV. The transitions between bands are smeared by 0.1 eV, and their lifetimes, which would smooth peaks and dips, are left out.", "A reflectance is a flat surface's at normal incidence, and the colour is that of its mirror reflection in daylight. They and ε are means over polarisations. The film is free-standing and has that mean ε, and the sunlight is AM1.5G. The sphere is far smaller than the wavelength, and a value for a range is a mean over photon energy.", "The 4f electrons of Pr are held in the core, so every transition from or to them is missing.", "The lowest plasmon is taken as the first energy at which ε₁ rises through zero with an ε₂ under 2, or under 5 if that zero is sharp. The strongest peak of energy loss can lie far higher. Over 8 eV ε₁ often grazes zero, so the plasmon can be many eV wide, and another zero could have counted. Its energy hasn't been tested against measurement.", "The remaining notes are on the crystal's structure and ground state.", "A real form can lie above another if it is made at high pressure or temperature. DFT can also misrank two forms, as r²SCAN puts rutile above anatase, and hcp Co above bcc.", "Pr is calculated as trivalent, with its 4f electrons held in the core, so their moment and levels are left out. Its PAW file is pslibrary's, regenerated with an added f projector that was set by agreement with VASP.", "The ground state's values with spin–orbit coupling are our DFT code's without it, plus the changes that VASP finds in r²SCAN, since our DFT code can't add it with our PAW files that hold 4f electrons in the core."], "caution": "The crystal's structure or ground state is in some doubt; see the notes after the results.", "structure": {"cell": {"a": 4.136, "c": 14.181}, "sites": [["Pr", "4a", 0, 0, 0], ["Ir", "4a", 0, 0, 0.4114], ["P", "4a", 0, 0, 0.5792]], "relaxed_in": "r²SCAN", "starting_structure": "a calculated one from the Materials Project"}, "values": {"unscreened_plasma_energy_of_free_electrons_eV": 3.4, "least_unscreened_plasma_energy_over_polarisations_eV": 3.16, "polarisation_of_plasmon_and_onset": "across c", "lowest_plasmon_eV": 16.04, "interband_onset_eV": null, "reflectance_percent": {"450 nm": 46, "550 nm": 48, "633 nm": 49, "650 nm": 49}, "permittivity_at_633_nm": {"ε1": 3.6, "ε2": 17}, "interband_ε2": {"0.5 eV": 39, "0.75 eV": 21, "1 eV": 25, "1.25 eV": 24, "1.5 eV": 20, "2 eV": 17, "3 eV": 9.5, "5 eV": 9.3}, "colour_CIELAB": {"L*": 76, "a*": -2, "b*": 3, "C*": 4}, "sunlight_absorbed_by_an_opaque_piece_percent": 49, "daylight_through_a_10_nm_film_percent": 27, "width_of_hyperbolic_range_eV": 0.0, "absorption_of_a_small_sphere_in_water_um2_per_um3": {"400 to 700 nm": 18, "700 to 1350 nm": 5.9}, "mean_interband_ε2_from_800_to_2500_nm": 26}, "ground_state": {"method": "r²SCAN", "program": "our DFT code", "energy_above_hull_meV_per_atom": 58, "magnetic_order_without_4f_moments": "none"}, "notes_on_the_results": {"notes": ["The free electrons' plasma energy is 3.40 eV (3.5 across c and 3.2 along c). The plasmon is given for light polarised across c, where the crystal conducts best. That polarisation's ε₁ first rises through zero at 0.95 eV, but with an ε₂ of 16 that is too damped to count as a plasmon. The lowest zero that is sharp, or has little loss, is the plasmon at 16.04 eV.", "Up to 8 eV, the mean ε₂ of the transitions between bands has a local peak of 9.8 at 4.8 eV. For light polarised across c, the ε₂ of the transitions between bands is already over 1 at 0.3 eV, the lowest energy that is looked at, so no onset is given. A clear window, in which it stays under 1 just above the plasmon, is looked for only where the plasmon lies under 5 eV.", "At 633 nm, by axis, ε is 6.4 + 18i across c and −2.1 + 16i along c. Depending on the polarisation, it reflects 47% across c and 53% along c, a contrast of 6 points.", "Between 0.5 and 5 eV, a small sphere of it in water absorbs with its most prominent peak at 3.38 eV, where its cross-section for each volume is 36 μm² per μm³ and ε is 0.23 + 6.5i for the polarisation that absorbs most. The sphere's plasmon needs ε₁ near −3.5 and a small ε₂.", "From 1.25 eV to 2.65 eV, ε₁ is negative for one polarisation and positive for another, and that is the widest of several such stretches. But to count as hyperbolic it has to be larger in size than ε₂ in both, and no such range is 0.05 eV wide. Within that stretch it comes nearest at 1.60 eV, where ε is 7.7 + 15i across c and −11 + 23i along c.", "The remaining notes are on the crystal's structure and ground state.", "The crystal lies 58 meV per atom above another structure of this formula, one from Alexandria in space group P2_13."]}, "run_times": {"this_property": ["Our DFT code, r²SCAN single point with independent-particle optics (6 atoms, 512 k-points, 56 empty bands): 9.1 min on 4 vCPUs (AMD EPYC)."]}}